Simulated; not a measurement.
{"formula": "BaSrO2", "space_group": "R-3m", "property": "point defect", "of": {"defect": "N on O's site"}, "method": {"name": "r²SCAN supercell at one k-point, searched from several starting structures in PBEsol, corrected for its size, and set against HSE06's band edges", "program": "VASP 6.6.1, with our DFT code for the band edges and the permittivity, and pydefect 0.10.1 for the correction", "known_error": "Twenty-four acceptors' levels were 0.26 eV from measured ones on average, and mostly too deep; formation energies were 0.5 eV off for Schottky and Frenkel pairs, nearly all in halides, and a like calculation of neutral oxygen vacancies was 0.8 eV off."}, "notes": ["Charges from +3 to −1 were calculated, in a supercell of 48 atoms whose images lie 10.0 Å apart. There, at one mean-value k-point, away from Γ, VASP relaxed 21 defect structures with PBEsol, and then, with r²SCAN, the best at each charge that the defect held. A relaxation stops, often at its first step in the second functional, once it is predicted to gain under 4 meV more in the first or 8 meV in the second, and that gain is counted. One that runs out of steps may have up to 50 meV left. The size correction (after Kumagai and Oba) uses a static permittivity of 28 to 29 by axis.", "The remaining notes are on the crystal's structure and ground state.", "The gap in r²SCAN is typically 20 to 30% too narrow, by our tests."], "caution": "Some of these results are doubtful; see the notes after them.", "structure": {"cell": {"a": 3.775, "c": 18.621}, "sites": [["Ba", "3a", 0, 0, 0], ["Sr", "3b", 0, 0, 0.5], ["O", "6c", 0, 0, 0.2448]], "relaxed_in": "r²SCAN", "starting_structure": "a calculated one from the Materials Project"}, "values": {"host_band_gap_eV": 4.0, "stable_charges": [3, 2, 1, 0, -1], "transition_levels": [{"charges": "+3/+2", "above_valence_band_eV": 0.69, "below_conduction_band_eV": 3.31}, {"charges": "+2/+1", "above_valence_band_eV": 1.08, "below_conduction_band_eV": 2.92}, {"charges": "+1/0", "above_valence_band_eV": 1.34, "below_conduction_band_eV": 2.66}, {"charges": "0/-1", "above_valence_band_eV": 2.46, "below_conduction_band_eV": 1.54}], "formation_energy_with_fermi_level_at_valence_band_top_eV": {"+3": -1.83, "+2": -1.13, "+1": -0.05, "0": 1.29, "-1": 3.75}, "formation_energy_with_fermi_level_in_mid_gap_eV": 1.29, "growth_for_these_energies": {"favours_the_defect": "most", "chemical_potentials_from_elements_at_0_K_eV": {"N": -1.03, "O": -5.13}, "in_equilibrium_with": ["the phases into which the crystal would decompose, in its place", "N₂ gas at 1000 K and 1 bar", "solid BaO from the Materials Project", "solid Ba₁₂N₇ from our own calculations"]}, "unpaired_electrons": {"+3": 0, "+2": 1, "+1": 2, "0": 1, "-1": 0}, "capture_of_a_carrier": {"charge_before": -1, "captures": "hole", "zero_phonon_line_eV": 2.46, "relaxation_energy_eV": 0.8, "mean_phonon_energy_meV": 36, "huang_rhys_factor": 22.4, "classical_barrier_to_nonradiative_capture_eV": 0.86, "emission_peak_if_radiative_eV": 1.66, "emission_width_at_300_K_eV": 0.52}}, "ground_state": {"method": "r²SCAN", "program": "our DFT code", "energy_above_hull_meV_per_atom": 23, "magnetic_order": "none"}, "notes_on_the_results": {"notes": ["Aligned by the mean electrostatic potential, HSE06's valence-band top lies 0.74 eV below r²SCAN's, and its conduction-band bottom 0.32 eV above r²SCAN's, whose gap is 2.94 eV with the supercell's settings. Unless it is said below, a deep level stays put while those edges move, so its depth changes by that edge's shift.", "At a charge of −1, it has 3 Sr at 2.64 Å and 3 Ba at 2.67 Å, where O had 3 Sr at 2.62 Å and 3 Ba at 2.73 Å. At a charge of 0, with one unpaired electron and 81% of the atoms' spin on one N, it has 3 Ba at 2.64 to 2.82 Å and 3 Sr at 2.68 to 2.71 Å, where O had 3 Sr at 2.62 Å and 3 Ba at 2.73 Å. At a charge of +1, with two unpaired electrons and 78% of the atoms' spin on one N, it has 3 Sr at 2.70 to 2.77 Å and 3 Ba at 2.80 to 2.90 Å, where O had 3 Sr at 2.62 Å and 3 Ba at 2.73 Å. At a charge of +2, with one unpaired electron and 90% of the atoms' spin on one N and one O, it has 1 O at 1.37 Å, 3 Sr at 2.68 to 2.72 Å and 1 Ba at 2.79 Å, where O had 3 Sr at 2.62 Å and 3 Ba at 2.73 Å (of which 2 Ba are now 3.04 Å away), and lies 0.3 Å off the site, and one O atom has moved 1.9 Å towards the defect's site. At a charge of +3, it has 1 O at 1.28 Å, 3 Sr at 2.71 to 2.78 Å and 1 Ba at 2.83 Å, where O had 3 Sr at 2.62 Å and 3 Ba at 2.73 Å (of which 2 Ba are now 3.15 Å away), and lies 0.4 Å off the site, and one O atom has moved 1.9 Å towards the defect's site.", "These energies put the crystal 23 meV per atom above its competing phases of other formulas, which is within the functional's error, so it is taken as level with them, which narrows the chemical potentials' range or fixes them.", "At a charge of −1 the defect can capture a hole from the valence-band top, which frees 2.46 eV. The atoms then move, by 2.4 amu^½ Å in mass-weighted distance, and give 0.80 eV to phonons, so the emission peaks at 1.66 eV. Of that relaxation, 0.45 eV is the correction for the cell's size, mostly for the ions' polarisation beyond it. The motion and its forces are only those within the cell. By the forces that set off that motion, the phonons' mean energy is 36 meV, and so the Huang–Rhys factor is 22. That makes the band 0.40 eV wide at half its height in the cold, and 0.52 eV at 300 K. The two states' parabolas cross 0.86 eV up, which is the classical barrier to capture without light. Any error in HSE06's gap passes into these energies. Stiff modes rule the phonons' mean energy, so the Huang–Rhys factor is a lower bound. The hole is taken from its band's edge, though by this method it first traps itself in this crystal, by 0.42 eV, which would lower the zero-phonon line by as much. In our tests in GaN, this method's emission peaks were 0.15 to 0.9 eV too low.", "N₂ and O₂ are taken as no richer than at 1000 K and 1 bar, and all else is at 0 K. With the Fermi level less than 0.61 eV above the valence-band top, or less than 0.25 eV below the conduction-band bottom, its energy is below zero, so it would form until it had pushed the Fermi level back.", "The level (+3/+2) lies inside r²SCAN's own valence band, and would leave the gap if it moved with that edge to HSE06's. Each charge's spin was chosen at a k-point that splits degenerate levels, and in PBEsol unless another came close there, so a higher one may be the true one. Only the nearest neighbours are listed, so longer bonds may be left out. HSE06 often makes so wide a gap too narrow, by a few tenths of an eV or, in the widest, by over 2 eV, so levels may lie further from one edge or both than is given, and one just inside the true gap may be missed. The edges' error also passes into the formation energies of charged states, and of those with a shallow or localised carrier.", "The remaining notes are on the crystal's structure and ground state.", "Learned potentials relaxed some other structures of this formula and put them higher, and DFT didn't calculate them, so one may still be lower."]}, "run_times": {"this_property": ["Our DFT code, r²SCAN single point (4 atoms, 108 k-points): 3 s on 4 vCPUs (Intel Xeon 6975P-C).", "Our DFT code, HSE06 single point (4 atoms, 64 k-points): 4 s on 16 vCPUs (AMD EPYC).", "Our DFT code, r²SCAN single point with band energies (4 atoms, 256 k-points, bands at 4 k-points): 4 s on 4 vCPUs (AMD EPYC 9R45).", "Our DFT code, r²SCAN DFPT Γ-point phonons, permittivity and Born charges with their ground state (4 atoms, 108 k-points, further k-points of its own for the field's response): 30 s on 4 vCPUs (Intel Xeon Platinum 8259CL).", "pydefect, finite-size charge corrections, 24 runs: 1 to 4 s each on 4 vCPUs (AMD EPYC), summing to 58 s.", "Its runs, timed or not, include those on the perfect crystal, and any on an element, but not those behind its hull of competing phases."]}}